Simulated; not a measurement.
{"formula": "C12H12GdNaO12", "space_group": "C222_1", "property": "magnetic ground state among collinear orders", "method": {"name": "r²SCAN+rVV10", "program": "dft", "known_error": "On compounds whose moments are Gd's in our tests, it told rightly whether a magnet has a net moment or is an antiferromagnet in 74 of 88, and gave a net moment to 14 of the 68 antiferromagnets. Its competing phases and elements may have used any of our builds. Put on one zero, their energies agreed within 0.13 meV per atom in nine of ten, but about one magnetic run in fifty ended in another state."}, "notes": ["The moments are spins alone, and a site's is that within a sphere whose radius is about 0.4 of its atom's shortest bond.", "The gap in r²SCAN+rVV10 is typically 20 to 30% too narrow, by our tests."], "caution": "Some of these results are doubtful; see the notes after them.", "values": {"magnetic_order": "ferromagnetic", "kind_of_order_is_decided_in_this_method": false, "net_moment_μB_per_formula_unit": 7.0, "magnetisation_T": 0.21, "site_moments_μB": {"Gd": 6.87}, "list_of_orders": [{"order": "spins opposed in all of the Gd–Gd pairs at 6.06 Å, none at 6.81 Å and none at 12.42 Å", "energy_meV_per_magnetic_atom": -0.1}, {"order": "spins opposed in all of the Gd–Gd pairs at 6.06 Å, none at 6.81 Å and all at 12.42 Å", "energy_meV_per_magnetic_atom": -0.1}, {"order": "spins opposed in half of the Gd–Gd pairs at 6.06 Å, none at 6.81 Å and half at 12.42 Å", "energy_meV_per_magnetic_atom": -0.1}, {"order": "spins opposed in half of the Gd–Gd pairs at 6.06 Å, all at 6.81 Å and half at 12.42 Å", "energy_meV_per_magnetic_atom": -0.1}, {"order": "parallel spins", "energy_meV_per_magnetic_atom": 0}]}, "structure": {"cell": {"a": 6.807, "b": 30.394, "c": 7.455}, "sites": [["Na", "4b", 0, 0.1405, 0.25], ["Gd", "4b", 0, 0.6949, 0.25], ["H", "8c", 0.1192, 0.104, 0.5963], ["H", "8c", 0.1121, 0.3488, 0.3784], ["H", "8c", 0.1083, 0.0992, 0.9116], ["H", "8c", 0.2225, 0.2899, 0.2281], ["H", "8c", 0.1858, 0.0502, 0.2387], ["H", "8c", 0.1858, 0.0316, 0.7648], ["C", "4b", 0, 0.4144, 0.25], ["C", "4b", 0, 0.4634, 0.25], ["C", "4b", 0, 0.5548, 0.25], ["C", "4b", 0, 0.6036, 0.25], ["C", "8c", 0.0915, 0.2857, 0.3114], ["C", "8c", 0.106, 0.2425, 0.4129], ["C", "8c", 0.1773, 0.4865, 0.2581], ["C", "8c", 0.1778, 0.468, 0.7434], ["O", "8c", 0.0093, 0.1009, 0.5149], ["O", "8c", 0.0403, 0.2416, 0.5693], ["O", "8c", 0.0789, 0.3202, 0.4394], ["O", "8c", 0.1596, 0.3942, 0.2816], ["O", "8c", 0.1616, 0.3755, 0.7506], ["O", "8c", 0.1795, 0.2098, 0.3331]], "relaxed_in": "r²SCAN+rVV10", "starting_structure": "a measured one from the Crystallography Open Database"}, "ground_state": {"method": "r²SCAN+rVV10", "program": "dft", "energy_above_hull_meV_per_atom": 136}, "notes_on_the_results": {"notes": ["By their coarse meshes of k-points, the list's energies can be several meV off.", "The lowest orders that were compared lie within 1 meV per magnetic atom of each other, so in this method the crystal would order only below about 10 K, if at all, unless other pairs of spins couple more strongly.", "The magnetic order is undecided, since the lowest states are too close to rank with confidence. One of them has opposed spins and no net moment, and the values are for another.", "No state is clearly lower than this one, of those found from eight collinear starts. The list's distances and energies, per Gd, are from rougher runs with fewer k-points, on the structure relaxed from parallel spins. With the two compared states relaxed and with the full k-points, the lowest of them lies 0.1 meV per Gd below this state, which is too little to count. The list leaves out further states, from 0.0 up."]}}